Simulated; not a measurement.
{"formula": "Ca3Ga2P4", "space_group": "C2/c", "property": "point defect", "of": {"defect": "Ga on Ca's site", "site": ["Ca", "4e", 0, 0.1004, 0.25]}, "method": {"name": "DD-RSH-CAM supercell at one k-point, with the atoms held where r²SCAN left them after a search in PBEsol, and corrected for its size", "program": "VASP 6.6.1, with our DFT code for the band gap and the permittivities, and pydefect 0.10.1 for the correction", "known_error": "This sort of defect wasn't checked systematically, but donors' levels deeper than 0.1 eV were 0.4 eV from measured ones on average, and anion vacancies' 0.2 eV."}, "notes": ["The remaining notes are on the crystal's structure and ground state.", "The gap in r²SCAN is typically 20 to 30% too narrow, by our tests."], "caution": "Some of these results are doubtful; see the notes after them.", "structure": {"cell": {"a": 12.619, "b": 9.851, "c": 6.454, "beta": 91.02}, "sites": [["Ca", "4e", 0, 0.1004, 0.25], ["Ca", "8f", 0.1215, 0.3728, 0.9759], ["Ga", "8f", 0.2026, 0.1213, 0.5918], ["P", "8f", 0.1141, 0.3279, 0.4785], ["P", "8f", 0.1539, 0.088, 0.9382]], "relaxed_in": "r²SCAN", "starting_structure": "a calculated one from the Materials Project"}, "values": {"host_band_gap_eV": 1.83, "stable_charges": [1, 0, -1], "further_charges_may_be_stable": true, "transition_levels": [{"charges": "+1/0", "above_valence_band_eV": 0.69, "below_conduction_band_eV": 1.15}, {"charges": "0/-1", "above_valence_band_eV": 0.78, "below_conduction_band_eV": 1.06}]}, "ground_state": {"method": "r²SCAN", "program": "our DFT code", "energy_above_hull_meV_per_atom": 0, "magnetic_order": "none"}, "notes_on_the_results": {"notes": ["Charges from +1 to −1 were calculated, in a supercell of 54 atoms whose images lie 9.9 Å apart. There, at one mean-value k-point, away from Γ, VASP relaxed ten defect structures with PBEsol, and then, with r²SCAN, the best at each charge that the defect held. A relaxation stops, often at its first step in the second functional, once it is predicted to gain under 4 meV more in the first or 8 meV in the second, and that gain is counted. One that runs out of steps may have up to 50 meV left. The size correction (after Kumagai and Oba) uses a static permittivity of 15 to 24 by axis. Of two sites it is on the one that is lowest at a charge of +1, by 0.11 eV in PBEsol. Its other charges were started only there, and on another site its levels may differ.", "VASP then ran DD-RSH-CAM on three of the defect's structures and on the perfect cell, with the atoms held. Those are the states that were stable in r²SCAN or might become so, and the hybrid hasn't tested any other charge. The valence-band top is the perfect cell's highest level, moved by r²SCAN's step from its k-point to the true top, and the gap of 1.8 eV is DD-RSH-CAM's by our DFT code. DD-RSH-CAM's share of exact exchange falls from 100% at short range to 12% at long range, which is the inverse of the crystal's electronic permittivity, and is half way between at 0.4 Å.", "As the Fermi level rises through the gap, the defect's charge seems to go from +1 to 0, then −1. (+1/0) lies 0.69 eV above the valence-band top and 1.15 eV below the conduction-band bottom. (0/−1) lies 0.78 eV above the valence-band top and 1.06 eV below the conduction-band bottom.", "Counting from the valence-band top, the study from r²SCAN's energies, in HSE06's gap of 1.7 eV, has (+1/0) at 0.52 eV; (0/−1) at 0.63 eV. That puts (+1/0) 1.17 eV and (0/−1) 1.06 eV below HSE06's conduction-band bottom.", "At a charge of +1, it has 4 P at 2.40 to 2.68 Å and 2 Ga at 3.40 to 3.43 Å, where Ca had 6 P at 2.82 to 3.03 Å and 2 Ga at 3.35 Å (of which 2 P are now 3.54 to 3.60 Å away), and lies 0.6 Å off the site. At a charge of 0, with one unpaired electron and 44% of the atoms' spin on one Ga, it has 4 P at 2.57 to 2.77 Å and 2 Ga at 3.36 Å, where Ca had 6 P at 2.82 to 3.03 Å and 2 Ga at 3.35 Å (of which 2 P are now 3.32 to 3.36 Å away), and lies 0.3 Å off the site. At a charge of −1, it has 6 P at 2.74 to 3.30 Å, 1 Ca at 3.26 Å and 2 Ga at 3.35 Å, where Ca had 6 P at 2.82 to 3.03 Å and 2 Ga at 3.35 Å.", "Places off the site weren't searched at a charge of +1, and so small an ion may lie lower at one. Only the nearest neighbours are listed, so longer bonds may be left out.", "The study in r²SCAN has these doubts, which the hybrid hasn't tested. A separate search, for the crystal's doping limits, found this defect lower, with a formation energy at the valence-band top of 1.98 eV at a charge of −1, though perhaps on another site. So a stable charge or a level may be missing or wrong here.", "The charge 0 is stable by only 0.05 eV, which is within this method's error, so it may not be stable at all."]}, "run_times": {"this_property": ["Our DFT code, r²SCAN DFPT permittivity and Born charges with their ground state (18 atoms, 72 k-points, further k-points of its own for the field's response): 2.0 min on 16 vCPUs (AMD EPYC).", "Our DFT code, RPA@r²SCAN dielectric matrix at one q-point with its ground state (18 atoms, 2 k-points, 1,673 empty bands, 150 eV screening cutoff): 2.0 min on 16 vCPUs (Intel Xeon).", "Our DFT code, DD-RSH-CAM single point (18 atoms, 50 k-points): 2.3 min on 32 vCPUs (AMD EPYC).", "Our DFT code, DD-RSH-CAM's screened stand-in single point with band energies (18 atoms, 50 k-points, bands at 3 k-points): 3.2 min on 32 vCPUs (AMD EPYC).", "Our DFT code, r²SCAN single point (18 atoms, 24 k-points): 9 s on 4 vCPUs (AMD EPYC).", "Our DFT code, HSE06 single point with band energies (18 atoms, 50 k-points, bands at 3 k-points): 3.1 min on 32 vCPUs (AMD EPYC).", "Our DFT code, r²SCAN single point with band energies (18 atoms, 50 k-points, bands at 4 k-points): 15 s on 4 vCPUs (AMD EPYC).", "Our DFT code, r²SCAN DFPT Γ-point phonons, permittivity and Born charges with their ground state (18 atoms, 72 k-points, further k-points of its own for the field's response): 3.2 min on 16 vCPUs (AMD EPYC).", "pydefect, finite-size charge corrections, 11 runs: 2 to 3 s each on 4 vCPUs, summing to 25 s.", "Its runs, timed or not, include those on the perfect crystal, and the semilocal search for the defect's structures."]}}